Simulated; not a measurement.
{"formula": "KSnAs", "space_group": "P6_3mc", "property": "lattice thermal conductivity", "of": {"temperature_K": 300}, "method": {"name": "the phonons' Boltzmann equation with three-phonon, four-phonon and isotope scattering, and wave-like tunnelling between branches, on forces from r²SCAN+rVV10", "program": "The DFT code, phono3py 4.13 and FourPhonon 1.3, with our own scripts for the force constants", "known_error": "In our test of r²SCAN near 300 K on 44 crystals that are bonded in three dimensions, it lay typically 13% above single crystals' measured values and 50% above polycrystals', and one in ten was off by a factor of 2."}, "notes": ["The conductivity is a mean over directions, for the perfect lattice as it is at 0 K, whether or not that survives to this temperature.", "The force constants were fitted to the forces in 124 randomly displaced supercells, with Born charges found by perturbation theory with r²SCAN.", "The strongest bonds set the cubic forces' share, which says little of a loosely held atom.", "The carriers' medians are weighted by the heat that each mode carries, and that of the free path needn't be the product of the other two. These medians follow whichever modes still carry the heat, so more scattering can raise them.", "Branches are counted from the lowest at each wavevector.", "The phonons' mesh has 1,805 wavevectors, and a listed mode's share of the heat is that of all its equivalent wavevectors together. The modes nearest Γ also stand for the longer waves that the mesh misses, so their shares, and those of the lowest frequencies, depend on the mesh.", "Tunnelling between branches is in the conductivity, and is left out of the shares of the heat and of the medians.", "Wavevectors q are in the reciprocal axes of the conventional cell.", "The values leave out spin–orbit coupling."], "caution": "Some of these results are doubtful; see the notes after them.", "structure": {"cell": {"a": 4.115, "c": 12.682}, "sites": [["K", "2b", "1/3", "2/3", 0], ["Sn", "2a", 0, 0, 0.2181], ["As", "2b", "1/3", "2/3", 0.3221]], "relaxed_in": "r²SCAN+rVV10", "starting_structure": "a measured one from the Crystallography Open Database"}, "values": {"conductivity_W_per_m_K": 3.4, "conductivity_by_axis_W_per_m_K": {"a": 4.0, "b": 4.0, "c": 2.2}, "isotopically_pure_conductivity_W_per_m_K": 3.5, "conductivity_in_100_nm_grains_W_per_m_K": 2.3, "conductivity_by_axis_within_one_100_nm_grain_W_per_m_K": {"a": 2.7, "b": 2.7, "c": 1.6}, "frequency_below_which_heat_is_carried_in_100_nm_grains_cm-1": {"50%": 51, "90%": 104}, "percent_of_heat_by_the_lowest_three_branches_in_100_nm_grains": 59, "lattice_thermal_diffusivity_mm2_per_s": 2.7, "isochoric_heat_capacity_MJ_per_m3_K": 1.29, "heat_carriers": {"median_free_path_nm": 28, "median_speed_km_per_s": 1.8, "median_lifetime_ps": 16, "percent_of_heat_capacity_that_carries_half_the_heat": 2.3}, "frequency_below_which_heat_is_carried_cm-1": {"50%": 44, "90%": 81}, "percent_of_heat_by_frequency_cm-1": {"0 to 20": 17, "20 to 40": 26, "40 to 60": 32, "60 to 80": 15, "80 to 100": 3, "100 to 120": 3, "over 120": 4}, "percent_of_heat_by_branch": {"1": 17, "2": 22, "3": 31, "4": 8, "5": 8, "6": 6, "7 to 18": 8}, "modes_that_carry_the_most_heat": [{"branch": 3, "at": "q = (1/19, 0, 0)", "equivalent_wavevectors": 6, "frequency_cm-1": 19, "speed_km_per_s": 3.7, "lifetime_ps": 100, "percent_of_heat": 5.5}, {"branch": 2, "at": "q = (1/19, 0, 0)", "equivalent_wavevectors": 6, "frequency_cm-1": 12, "speed_km_per_s": 2.3, "lifetime_ps": 210, "percent_of_heat": 3.9}, {"branch": 1, "at": "q = (1/19, 0, 1/5)", "equivalent_wavevectors": 12, "frequency_cm-1": 14, "speed_km_per_s": 1.9, "lifetime_ps": 130, "percent_of_heat": 3.5}, {"branch": 3, "at": "q = (2/19, 0, 0)", "equivalent_wavevectors": 6, "frequency_cm-1": 37, "speed_km_per_s": 3.6, "lifetime_ps": 92, "percent_of_heat": 3.3}, {"branch": 3, "at": "q = (1/19, 1/19, 0)", "equivalent_wavevectors": 6, "frequency_cm-1": 31, "speed_km_per_s": 3.3, "lifetime_ps": 90, "percent_of_heat": 2.9}, {"branch": 3, "at": "q = (0, 0, 1/5)", "equivalent_wavevectors": 2, "frequency_cm-1": 17, "speed_km_per_s": 3.1, "lifetime_ps": 110, "percent_of_heat": 1.7}, {"branch": 3, "at": "q = (2/19, 0, 1/5)", "equivalent_wavevectors": 12, "frequency_cm-1": 41, "speed_km_per_s": 3.4, "lifetime_ps": 25, "percent_of_heat": 1.6}, {"branch": 2, "at": "q = (2/19, 1/19, 0)", "equivalent_wavevectors": 12, "frequency_cm-1": 30, "speed_km_per_s": 2.2, "lifetime_ps": 60, "percent_of_heat": 1.4}], "heat_capacity_weighted_anharmonic_linewidth_percent_of_frequency": 1.5, "cubic_forces_at_classical_thermal_displacements_percent_of_harmonic": 20, "four_phonon_percent_of_heat_carrying_phonons_scattering": 12, "tunnelling_percent_of_conductivity": 2}, "ground_state": {"method": "r²SCAN+rVV10", "program": "dft", "energy_above_hull_meV_per_atom": 0, "magnetic_order": "none"}, "notes_on_the_results": {"notes": ["The conductivity would be 15% higher without four-phonon scattering, and 2% lower in the relaxation-time approximation.", "Our own correction for the longest sound waves, which phono3py's mesh samples poorly, gives 8% of the conductivity.", "The grains' walls are taken to scatter every phonon. The conductivity in grains includes 0.07 W/(m K) of tunnelling, which was calculated again with the walls' scattering added to the modes' widths. The values by axis within one grain include tunnelling.", "By the fitted force constants, the lowest optical mode at Γ is 39 cm⁻¹, moving the atoms mostly perpendicular to c, with 61% of its kinetic energy on Sn and 36% on As; and the lowest mode of the waves that double the cell, at A, is 26 cm⁻¹, moving the atoms mostly perpendicular to c, with 55% of its kinetic energy on Sn, 34% on As and 12% on K. Under 40 cm⁻¹ the fit can be off by tens of cm⁻¹, and can hide a weak instability. A mode can be low because its atoms are heavy, so these shares needn't show which atom is held most loosely.", "A separate calculation of its harmonic spectrum, by frozen waves, found no imaginary mode at its own wavevectors.", "The remaining notes are on the crystal's structure and ground state.", "At its size, the gap in r²SCAN+rVV10 is typically 20 to 40% too narrow, by our tests, and can be under half the real one."]}, "run_times": {"this_property": ["Drawing of randomly displaced supercells: 1 s on 4 vCPUs (Intel Xeon).", "r²SCAN+rVV10 single point, 96 runs: from 7 s (30 atoms, 8 k-points) to 24 s (30 atoms, 24 k-points) on 16 vCPUs (AMD EPYC), summing to 18 min.", "r²SCAN+rVV10 single point, 32 runs: from 15 s (18 atoms, 16 k-points) to 23 s (18 atoms, 18 k-points) on 4 vCPUs (AMD EPYC), summing to 10 min.", "r²SCAN DFPT permittivity and Born charges with their ground state (6 atoms, 243 k-points, further k-points of its own for the field's response): 57 s on 16 vCPUs (AMD EPYC).", "phono3py and FourPhonon, phonon Boltzmann transport with three-phonon scattering and randomly sampled four-phonon processes, after a fit of force constants to given forces (6 atoms, 1,805 three-phonon q-points): 3.0 min on 16 vCPUs (AMD EPYC).", "Together these used 6.5 vCPU-hours."]}}